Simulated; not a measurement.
{"formula": "BiRhTiO6", "space_group": "P312", "property": "relaxed structure and formation energy", "method": {"name": "r²SCAN", "program": "dft", "known_error": "On oxides and halides in our tests, it missed measured formation enthalpies by 0.07 eV per atom and volumes by 1% on average. Its competing phases and elements may have used one too. Put on one zero, their energies agreed within 0.13 meV per atom in nine of ten, but about one magnetic run in fifty ended in another state."}, "notes": ["A learned potential took the relaxation's first steps, and DFT finished it. No distortion of lower symmetry was looked for, except any that an order of spins or orbitals brings, so the crystal may be unstable against one.", "The values with spin–orbit coupling rest on a further run, with no atom moved. All the others leave it out. In our tests on four compounds of Pb, formation energies lay 0.12 eV per atom below measured enthalpies on average without the coupling, and 0.03 below with it.", "The hull is built from a list of measured and predicted phases of these elements, in the same method. Most of those were relaxed by a learned potential and then loosely by DFT, which in a few left the potential's cell as it was.", "In our tests the cohesive energies of 22 transition metals missed by 0.4 eV per atom on average, and a compound carries its elements' errors in proportion.", "Without spin–orbit coupling, which lowers free atoms of Tl, Pb, Bi and Po, the cohesive energy is too high.", "The states at the Fermi level are averaged over about 0.1 eV.", "Our list of phases has no other structure of this formula, so none was compared."], "values": {"formation_energy_eV_per_atom": -1.727, "energy_above_hull_meV_per_atom": 82, "cohesive_energy_eV_per_atom": 5.0, "band_gap_eV": 0.0, "states_at_fermi_level_per_eV_per_atom": 0.28, "unenhanced_sommerfeld_coefficient_mJ_per_K2_per_mol_of_atoms": 0.66, "density_g_per_cm3": 7.14, "volume_Å3_per_atom": 11.77, "magnetic_order": "none", "formation_energy_with_spin_orbit_eV_per_atom": -1.673, "band_gap_with_spin_orbit_eV": 0.0, "states_at_fermi_level_with_spin_orbit_per_eV_per_atom": 0.3, "dimensions_of_bonding": 3, "is_polar": false, "nearest_neighbours_Å": {"Ti–O": 1.95, "Rh–O": 1.99, "Bi–O": 2.21}, "neighbours": {"Bi": "6 O at 2.21 Å [BiO₆ octahedron]", "Rh": "6 O at 1.99 Å [RhO₆ octahedron, angles 83 to 93°]", "Ti": "6 O at 1.95 Å [TiO₆ octahedron, angles 85 to 92°]", "O": "1 Ti at 1.95 Å, 1 Rh at 1.99 Å and 1 Bi at 2.21 Å"}, "shortest_distances_of_other_pairs_Å": {"Rh–Ti": 2.93, "Bi–Rh": 3.77, "Bi–Ti": 3.77}, "lowest_mixture_of_other_formulas": [{"formula": "Bi2Ti4O11", "space_group": "C2/c", "share_of_atoms": 0.472, "formation_energy_eV_per_atom": -2.752, "structure_is_from": "the Materials Project"}, {"formula": "Bi3Rh3O11", "space_group": "Pn-3", "share_of_atoms": 0.315, "formation_energy_eV_per_atom": -1.107, "structure_is_by_analogy": true}, {"formula": "RhO2", "space_group": "P4_2/mnm", "share_of_atoms": 0.167, "formation_energy_eV_per_atom": -0.956, "structure_is_from": "the Materials Project"}, {"formula": "O2", "space_group": "C2/m", "share_of_atoms": 0.046, "formation_energy_eV_per_atom": -0.028, "structure_is_from": "the Materials Project"}], "energy_above_that_mixture_meV_per_atom": 82}, "structure": {"cell": {"a": 5.068, "c": 4.763}, "sites": [["Bi", "1a", 0, 0, 0], ["Rh", "1d", "1/3", "2/3", 0.5], ["Ti", "1f", "2/3", "1/3", 0.5], ["O", "6l", 0.3571, 0.0052, 0.73]], "relaxed_in": "r²SCAN", "before_relaxation": {"source": "a calculated one from the Alexandria database", "space_group": "P312", "cell": {"a": 5.191, "c": 4.953}, "sites": [["Bi", "1a", 0, 0, 0], ["Rh", "1d", "1/3", "2/3", 0.5], ["Ti", "1f", "2/3", "1/3", 0.5], ["O", "6l", 0.3646, 0.0026, 0.7194]]}}, "notes_on_the_results": {"notes": ["Through its 6 O, Bi shares corners with 6 Rh and 6 Ti. Through its 6 O, Rh shares edges with 3 Ti, and corners with 6 Bi. Through its 6 O, Ti shares edges with 3 Rh, and corners with 6 Bi.", "The formation energy is relative to rhombohedral Bi, fcc Rh, ω-Ti (lower in r²SCAN than its usual form) and O₂ molecules.", "No lower state came from starting with parallel or opposed spins.", "It has no gap, as the valence and conduction bands overlap, by at least 0.35 eV.", "With spin–orbit coupling it has no gap, as the valence and conduction bands overlap by at least 0.36 eV. Without it there is none, as they overlap by at least 0.35 eV. The two overlaps come from different k-points, so a change in them needn't all be the coupling's."]}, "run_times": {"relaxation_and_ground_state": ["The learned potential PET-MAD, first guess at the structure, which DFT may not use (9 atoms): 12 s on 4 vCPUs (Intel Xeon).", "r²SCAN single point, 10 runs (9 atoms): from 6 s (324 k-points, light settings) to 25 s (7×7×7 k-mesh, spin-polarised, light settings) on 4 vCPUs (AMD EPYC), summing to 2.1 min.", "r²SCAN single point, 7 runs (18 atoms, spin-polarised, light settings): from 11 s (196 k-points) to 27 s (192 k-points) on 16 vCPUs, summing to 2.1 min.", "r²SCAN relaxation (9 atoms, 8×8×8 k-mesh, 7 steps): 9 s on 16 vCPUs (AMD EPYC).", "r²SCAN single point with band energies, 2 runs (9 atoms, 8×8×8 k-mesh): 11 s (bands at 266 k-points) and 20 s (bands at 828 k-points) on 16 vCPUs (AMD EPYC).", "r²SCAN single point with band energies, 2 runs (9 atoms, 8×8×8 k-mesh): 12 s (bands at 33 k-points) and 15 s (bands at 24 k-points) on 4 vCPUs (AMD EPYC).", "r²SCAN single point with density of states (9 atoms, 6×6×6 k-mesh, 12×12×12 k-mesh for the density of states): 14 s on 4 vCPUs (AMD EPYC).", "r²SCAN+SOC single point with density of states (9 atoms, 6×6×6 k-mesh, 12×12×12 k-mesh for the density of states): 24 s on 16 vCPUs (AMD EPYC).", "r²SCAN+SOC single point with band energies (9 atoms, 6×6×6 k-mesh, bands at 11 k-points): 10 s on 16 vCPUs (AMD EPYC).", "Together these used 66 vCPU-minutes."]}}